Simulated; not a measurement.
{"formula": "Au3Al", "space_group": "Pmmn", "property": "plasma frequency and Fermi velocity", "method": {"name": "r²SCAN", "program": "The DFT code and BoltzTraP2 26.3.1", "known_error": "In our tests on 28 metals, its plasma frequencies missed the measured ones by 13% in the median and were mostly too high, most of all in the magnets Fe and FeSn, at 1.7 and 2.6 times the measured."}, "notes": ["BoltzTraP2 interpolated the bands from 660 irreducible k-points. The sums over the Fermi surface are at 300 K, without spin–orbit coupling. The plasma frequency is Drude's, unscreened. All electrons are taken to have one mean free path λ, which isn't calculated. Correlations that make electrons heavier are left out."], "caution": "The crystal's structure or ground state is in some doubt; see the notes after the results.", "structure": {"origin_choice": 2, "cell": {"a": 4.518, "b": 5.758, "c": 5.16}, "sites": [["Au", "2a", 0.25, 0.25, 0.1315], ["Au", "4e", 0.25, 0.0011, 0.6639], ["Al", "2b", 0.25, 0.75, 0.1904]], "relaxed_in": "r²SCAN", "starting_structure": "a calculated one from the Alexandria database"}, "values": {"plasma_frequency_eV": 7.53, "rms_fermi_velocity_1e5_m_per_s": 11.8, "resistivity_times_mean_free_path_1e-16_ohm_m2": 10.7, "lowest_plasma_frequency_eV": 6.54, "highest_plasma_frequency_eV": 8.55, "resistivity_times_mean_free_path_along_best_axis_1e-16_ohm_m2": 8.71, "resistivity_times_mean_free_path_along_worst_axis_1e-16_ohm_m2": 13.7}, "ground_state": {"method": "r²SCAN", "program": "dft", "energy_above_hull_meV_per_atom": 42, "magnetic_order": "none"}, "notes_on_the_results": {"notes": ["The plasma frequency is 8.55 eV along a, 7.36 along b and 6.54 along c, with a root mean square of 7.53. On their own k-mesh, these sums have 0.26 states per eV and atom at the Fermi level.", "The resistivity times λ is 8.71 × 10⁻¹⁶ Ω m² along a, 10.9 along b and 13.7 along c, with a harmonic mean of 10.7.", "The remaining notes are on the crystal's structure and ground state.", "Another structure of this formula, one built by analogy with a form of Ag₃Al, in space group R3, lies 13 meV per atom below the crystal."]}, "run_times": {"this_property": ["r²SCAN single point with band energies (8 atoms, 336 k-points, bands at 108 k-points): 26 s on 4 vCPUs (Intel Xeon).", "r²SCAN single point with band energies, 4 runs (8 atoms, 336 k-points): from 9 s (bands at 250 k-points) to 17 s (bands at 660 k-points) on 16 vCPUs, summing to 48 s.", "BoltzTraP2, band interpolation and Boltzmann transport, 3 runs (8 atoms, 4 bands): from 13 s (108 irreducible k-points) to 14 s (250 irreducible k-points) on 4 vCPUs (AMD EPYC), summing to 40 s.", "Together these used 17 vCPU-minutes."]}}